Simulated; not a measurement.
{"formula": "Ta2Mo9", "space_group": "C2/m", "property": "relaxed structure and formation energy", "method": {"name": "r²SCAN", "program": "dft", "known_error": "On alloys and other crystals with few anions or none in our tests, it missed measured formation enthalpies by 0.05 eV per atom and volumes by 1.5% on average. Its competing phases and elements may have used any of our builds. Put on one zero, their energies agreed within 0.13 meV per atom in nine of ten, but about one magnetic run in fifty ended in another state."}, "notes": ["A learned potential took the relaxation's first steps, and DFT finished it. No distortion of lower symmetry was looked for, except any that an order of spins or orbitals brings, so the crystal may be unstable against one.", "The values with spin–orbit coupling rest on a further run, with no atom moved. All the others leave it out.", "The hull is built from a list of measured and predicted phases of these elements, in the same method. Most of those were relaxed by a learned potential and then loosely by DFT, which in a few left the potential's cell as it was.", "In our tests the cohesive energies of 22 transition metals missed by 0.4 eV per atom on average, and a compound carries its elements' errors in proportion.", "The states at the Fermi level are averaged over about 0.1 eV.", "A label such as Mo1 counts that element's sites, in the structure's order.", "The formation energy is relative to bcc Ta and bcc Mo.", "Our list of phases has no other structure of this formula, so none was compared."], "values": {"formation_energy_eV_per_atom": -0.103, "energy_above_hull_meV_per_atom": 1, "cohesive_energy_eV_per_atom": 6.16, "band_gap_eV": 0.0, "states_at_fermi_level_per_eV_per_atom": 0.47, "unenhanced_sommerfeld_coefficient_mJ_per_K2_per_mol_of_atoms": 1.1, "density_g_per_cm3": 11.56, "volume_Å3_per_atom": 16.0, "magnetic_order": "none", "formation_energy_with_spin_orbit_eV_per_atom": -0.106, "band_gap_with_spin_orbit_eV": 0.0, "states_at_fermi_level_with_spin_orbit_per_eV_per_atom": 0.47, "dimensions_of_bonding": 3, "is_polar": false, "nearest_neighbours_Å": {"Mo–Mo": 2.71, "Ta–Mo": 2.77}, "neighbours": {"Ta": "11 Mo (8 at 2.77 to 2.78 and 3 at 3.16 to 3.18 Å) and 3 Ta at 3.17 Å", "Mo1": "12 Mo (4 at 2.72, 4 at 2.77 and 4 at 3.17 Å) and 2 Ta at 3.18 Å", "Mo2": "13 Mo (8 at 2.72 to 2.76 and 5 at 3.15 to 3.17 Å) and 1 Ta at 3.18 Å", "Mo3": "11 Mo (6 at 2.71 to 2.75 and 5 at 3.15 to 3.21 Å) and 3 Ta (2 at 2.78 and 1 at 3.16 Å)", "Mo4": "12 Mo (6 at 2.71 to 2.77 and 6 at 3.12 to 3.21 Å) and 2 Ta at 2.78 Å", "Mo5": "10 Mo (4 at 2.72 to 2.73 and 6 at 3.12 to 3.27 Å) and 4 Ta (2 at 2.77 and 2 at 2.78 Å)"}, "lowest_mixture_of_other_formulas": [{"formula": "TaMo4", "space_group": "I4/mmm", "share_of_atoms": 0.636, "formation_energy_eV_per_atom": -0.115, "structure_is_from": "Alexandria"}, {"formula": "Ta3Mo17", "space_group": "C2/m", "share_of_atoms": 0.364, "formation_energy_eV_per_atom": -0.086, "structure_is_from": "our own calculations"}], "energy_above_that_mixture_meV_per_atom": 1}, "structure": {"cell": {"a": 16.2, "b": 3.173, "c": 7.097, "beta": 105.18}, "sites": [["Ta", "4i", 0.0909, 0, 0.4552], ["Mo", "2a", 0, 0, 0], ["Mo", "4i", 0.1815, 0, 0.9098], ["Mo", "4i", 0.2708, 0, 0.3609], ["Mo", "4i", 0.3619, 0, 0.8205], ["Mo", "4i", 0.4535, 0, 0.2658]], "relaxed_in": "r²SCAN", "before_relaxation": {"source": "a guess, made by putting other elements into another crystal's structure, and relaxing or resizing it with learned potentials", "space_group": "C2/m", "cell": {"a": 16.252, "b": 3.177, "c": 7.12, "beta": 105.11}, "sites": [["Ta", "4i", 0.0903, 0, 0.4551], ["Mo", "2a", 0, 0, 0], ["Mo", "4i", 0.1806, 0, 0.9084], ["Mo", "4i", 0.2702, 0, 0.3602], ["Mo", "4i", 0.3618, 0, 0.8205], ["Mo", "4i", 0.4531, 0, 0.2651]]}}, "notes_on_the_results": {"notes": ["The relaxed crystal is itself among the listed phases, one built by analogy with a form of Ta₂Nb₅Mo₄.", "No lower state came from starting with parallel spins."]}, "run_times": {"relaxation_and_ground_state": ["The learned potential PET-MAD, first guess at the structure, which DFT may not use (11 atoms): 12 s on 4 vCPUs (AMD EPYC).", "r²SCAN single point, 2 runs (11 atoms): 11 s (192 k-points, light settings) and 14 s (60 k-points, spin-polarised) on 4 vCPUs (AMD EPYC).", "r²SCAN single point, 3 runs (11 atoms): from 9 s (192 k-points, spin-polarised, light settings) to 12 s (560 k-points) on 16 vCPUs (AMD EPYC), summing to 32 s.", "r²SCAN relaxation, 2 runs (11 atoms): 12 s (240 k-points, 5 steps) and 19 s (560 k-points, 4 steps) on 16 vCPUs (AMD EPYC).", "r²SCAN single point with band energies (11 atoms, 288 k-points, bands at 424 k-points): 21 s on 16 vCPUs (AMD EPYC).", "r²SCAN single point with density of states (11 atoms, 108 k-points, 864-point k-mesh for the density of states): 10 s on 16 vCPUs (AMD EPYC).", "r²SCAN+SOC single point with density of states (11 atoms, 108 k-points, 864-point k-mesh for the density of states): 38 s on 16 vCPUs (AMD EPYC).", "Together these used 38 vCPU-minutes."]}}